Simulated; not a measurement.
{"formula": "CsTi2Br9", "space_group": "P2/c", "property": "electric field gradients and quadrupole couplings", "method": {"name": "r²SCAN+rVV10", "program": "dft", "known_error": "In our tests on 74 crystals, 83 quadrupole couplings of various elements lay typically 10% from the measured ones, and within 25% four times in five, though small ones can be far off."}, "notes": ["The gradients are for atoms at rest. Vzz is the tensor's principal value of largest size. A coupling is the size of eQVzz/h, for the isotope's tabulated quadrupole moment Q (Stone, IAEA, INDC(NDS)-0833, 2021). A site's number counts its element's sites in the structure's order.", "The remaining notes are on the crystal's structure and ground state.", "The gap of a halide in r²SCAN+rVV10 is typically 25 to 35% too narrow, by our tests."], "structure": {"cell": {"a": 9.65, "b": 6.546, "c": 12.737, "beta": 113.08}, "sites": [["Cs", "2e", 0, 0.0903, 0.25], ["Ti", "4g", 0.3257, 0.2491, 0.6319], ["Br", "2f", 0.5, 0.4545, 0.25], ["Br", "4g", 0.1096, 0.4014, 0.6519], ["Br", "4g", 0.2083, 0.0727, 0.0554], ["Br", "4g", 0.2994, 0.4084, 0.4578], ["Br", "4g", 0.4107, 0.0947, 0.8423]], "relaxed_in": "r²SCAN+rVV10", "starting_structure": "a guess, made by putting other elements into another crystal's structure, and relaxing or resizing it with learned potentials"}, "values": {"sites": {"Cs": {"Vzz_1e21_V_per_m2": 1.38, "asymmetry": 0.44, "isotope": "133Cs", "quadrupole_coupling_size_MHz": 0.115, "highest_NQR_line_MHz": 0.024}, "Ti": {"Vzz_1e21_V_per_m2": 1.07, "asymmetry": 0.5, "isotope": "49Ti", "quadrupole_coupling_size_MHz": 6.37, "highest_NQR_line_MHz": 1.33}, "Br1": {"Vzz_1e21_V_per_m2": -23.8, "asymmetry": 0.2, "Vzz_axis": "at 89° to its shortest bond (to Ti)", "isotope": "79Br", "quadrupole_coupling_size_MHz": 178, "highest_NQR_line_MHz": 89.6}, "Br2": {"Vzz_1e21_V_per_m2": 17.1, "asymmetry": 0.17, "Vzz_axis": "towards a neighbouring Ti", "isotope": "79Br", "quadrupole_coupling_size_MHz": 128, "highest_NQR_line_MHz": 64.2}, "Br3": {"Vzz_1e21_V_per_m2": 15.9, "asymmetry": 0.16, "Vzz_axis": "towards a neighbouring Ti", "isotope": "79Br", "quadrupole_coupling_size_MHz": 119, "highest_NQR_line_MHz": 59.8}, "Br4": {"Vzz_1e21_V_per_m2": 14.3, "asymmetry": 0.09, "Vzz_axis": "towards a neighbouring Ti", "isotope": "79Br", "quadrupole_coupling_size_MHz": 107, "highest_NQR_line_MHz": 53.6}, "Br5": {"Vzz_1e21_V_per_m2": -24.7, "asymmetry": 0.24, "Vzz_axis": "at 90° to its shortest bond (to Ti)", "isotope": "79Br", "quadrupole_coupling_size_MHz": 184, "highest_NQR_line_MHz": 93.0}}}, "ground_state": {"method": "r²SCAN+rVV10", "program": "dft", "energy_above_hull_meV_per_atom": 2, "magnetic_order": "none"}, "notes_on_the_results": {"notes": ["By Löwdin's projections, Br1's p orbital along the axis of Vzz holds 1.90 electrons, and the two across it 1.71 each on average; Br2's p orbital along the axis of Vzz holds 1.66 electrons, and the two across it 1.82 each on average; Br5's p orbital along the axis of Vzz holds 1.91 electrons, and the two across it 1.72 each on average. These counts move charge from anions to cations, so they compare only between sites with like neighbours, and to about 0.03 electron. In our tests an imbalance of under 0.2 electron followed the gradient poorly."]}, "run_times": {"this_property": ["r²SCAN+rVV10 single point with electric field gradients (24 atoms, 60 k-points): 30 s on 16 vCPUs (Intel Xeon).", "r²SCAN+rVV10 single point (24 atoms, 60 k-points): 32 s on 16 vCPUs (Intel Xeon).", "Together these used 17 vCPU-minutes."]}}